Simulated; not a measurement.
{"formula": "BiCr2TaO8", "space_group": "Cmmm", "property": "Bader charges", "method": {"name": "r²SCAN+U (U = 1 eV on Cr), with Bader's analysis of the density", "program": "our DFT code", "known_error": "In our tests on over 100 crystals, our DFT code's and VASP's mean charges of an element differed by 0.01 e in the median, and by about 0.3 e at most, in perchlorates, where our DFT code's match a calculation with all the electrons."}, "notes": ["Sites are numbered by element in the order of the structure's list, and are given only where an element's atoms differ by 0.05 e or more.", "A Bader charge is not an oxidation state: in a salt it's usually smaller, and in an alloy it also counts how the atoms share the space.", "Our own script averages the atoms' charges, and gives any maximum of the density on a bond between two like atoms of a non-metal or metalloid to those atoms.", "The values leave out spin–orbit coupling.", "The remaining notes are on the crystal's structure and ground state.", "In our tests on oxides, the gap in r²SCAN with a U missed measured ones by 0.5 eV on average, and was about as often too wide as too narrow.", "r²SCAN+U can choose the wrong magnetic order, or give one to a crystal that really has none."], "structure": {"cell": {"a": 6.494, "b": 6.612, "c": 6.325}, "sites": [["Bi", "2a", 0, 0, 0], ["Cr", "4l", 0, 0.5, 0.259], ["Ta", "2d", 0, 0, 0.5], ["O", "4g", 0.3167, 0, 0], ["O", "4h", 0.3047, 0, 0.5], ["O", "8n", 0, 0.201, 0.266]], "relaxed_in": "r²SCAN+U (U = 1 eV on Cr)", "starting_structure": "a calculated one from the Alexandria database"}, "values": {"mean_charges_e": {"Bi": 2.6, "Cr": 1.95, "Ta": 3.06, "O": -1.19}, "charges_of_unlike_sites_e": {"O1": -1.14, "O2": -1.23, "O3": -1.21}, "mean_basin_volumes_Å3": {"Bi": 12.7, "Cr": 7.9, "Ta": 8.9, "O": 12.3}}, "ground_state": {"method": "r²SCAN+U", "program": "our DFT code", "energy_above_hull_meV_per_atom": 116, "magnetic_order": "antiferromagnetic"}, "run_times": {"this_property": ["Our DFT code, r²SCAN+U single point with Bader charges (24 atoms, 392 k-points, spin-polarised): 44 s on 16 vCPUs (AMD EPYC)."]}}